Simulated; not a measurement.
{"step": "Ti(CH3)Cl3* → Ti(CH2)Cl3* + H*", "covered_by": "CH3*, 10 in the cell, or 7.1 a nm²", "face": "Al₃Ti(110)", "about": "Part of a network of reactions for the thermal atomic layer deposition of Al3Ti on itself. The slab was cut from the crystal at rev-vdW-DF2's lattice (a = 3.833, c = 8.610 Å), and is 8.1 Å thick, with its lowest 57% of atoms held and Al outermost. In rev-vdW-DF2 it had the lowest surface energy of 23 endings of 9 low-index faces that aren't polar, each in its smallest cell, at chemical potentials midway between those of the film's equilibria with its two neighbouring solids. In rev-vdW-DF2's tests of this slab with Cl, CO and an adatom, a finer k-mesh than the energies' moved an energy of adsorption by up to 0.03 eV (1.9%), a wider cell (where the site was the same) by 0.007 eV (0.5%), and more held layers by 0.07 eV (4.5%), where the percentages are of those energies' mean size.", "method": "Plane-wave PAW DFT in our DFT code. rev-vdW-DF2 made the structures and vibrations, from starts that learned potentials proposed, and r²SCAN+rVV10, optB88-vdW and RPBE are single points on those structures. optB88-vdW is close kin to rev-vdW-DF2, so their agreement shows little. RPBE has no dispersion, so it binds large fragments too weakly, to the slab and to each other. A star marks what is adsorbed. Energies are electronic, with no zero-point energy unless they say so. PET-MAD ran with D3 dispersion. The slab is Al66Ti18, with its lowest 48 atoms held, in a cell of 1.40 nm² by 27.5 Å, with a dipole correction. Its k-mesh is 2×2 shifted for structures and 3×3 shifted for energies, which are extrapolated from a Gaussian smearing of 0.2 eV. Each energy had a search for lower electronic states. rev-vdW-DF2's also tested for a magnet, and the other methods have spin only where it found one. In a bond or a structure the slab's atoms are marked (s) and the layer's (l), and z is from the slab's highest atom under the layer alone. Atoms count as bonded within 1.22 times the sum of their covalent radii plus 0.1 Å, and hollows of different stacking aren't told apart. Wavenumbers are with the slab held still, so by the reduced mass the stretch of a bond to one of its atoms is too low, by up to about half where that atom is much the lighter. The layer is held still too, so the stretch of a heavy atom's bond to one of its light atoms can be several times too low. The layer's copies are spectators, and whatever the equation names is added to them. Every structure has that same count, which stay whole on the slab but are arranged anew, and its energy is taken against the layer alone, as its own search arranged it, which needn't be the lowest way. What is added can squeeze the spectators into the rest of a small cell, which can cost more than on a wide face at this coverage. Only a metal atom that is added, bare or in a complex, may bond to spectators, and not if one of its ligands is their like. Any other bond to one counts as another species, and so as another step. Whether such a layer would form, or last at a process's temperature, isn't tested here. Each reactant and product is at its lowest found, in a cell of its own with the whole layer. But Ti(CH3)Cl3* was sought by landing the free molecule, so a lower form may lie behind a barrier. A path may pass through such a form, and the values still count from the given one.", "the_layer_alone_in_rev-vdW-DF2": {"copies_by_their_bonds": {"C to 1 Al": 10}}, "search": "The learned potential PET-MAD began 18 scans and 40 guesses with the bonds half made, tried tops in 128 further arrangements of the spectators, and refined the lowest. A further search put DFT's top on the clean face among the spectators. DFT tried only the lowest few paths, and a lower one may exist. Moves between sites, of the spectators too, are taken to be faster than the step.", "known_errors": ["Against 15 barriers of small molecules on Ru, Rh, Ir and NiAl, derived from measurements (three are those of functionals that match molecular beams, one of them RPBE), the mean absolute error was 0.41 eV (46% of the mean size) in rev-vdW-DF2, 0.50 (55%) in r²SCAN+rVV10, 0.35 (39%) in optB88-vdW and 0.16 (18%) in RPBE. On average rev-vdW-DF2 put the 7 from the gas 0.56 eV (77%) too low, the 5 splittings on the surface 0.29 eV (31%) too low and the 3 recombinations 0.28 eV (22%) too high. In rev-vdW-DF2, 29 differences between them of over 0.2 eV (0.87 on average) were 58% off, and 86% had the right sign. So rev-vdW-DF2 missed our pass mark (0.2 eV and 25%, with differences under 50% off and 85% right in sign). RPBE met it. Trends between faces are barely tested. No measured case had a halogen, a precursor or a large ligand, or was on Mo or a silicide.", "In all 26 whole reactions that were checked against tabulated enthalpies (of metal halides, carbonyls and RuO₄), all four methods put the way from the gaseous precursor to the film too far uphill, by a mean 1.6 to 1.9 eV a molecule (47% to 57% of the mean size). Their spread doesn't show this error, and how it's shared among the steps is unknown.", "That check is of clean faces. Among spectators only two values were checked, water's binding among O on Ru and CO's barrier to burning among O on Rh (with 0.44 of a layer, against the measured 0.5), and the mean absolute error was 0.18 eV (20% of the mean size) in rev-vdW-DF2, 0.33 (37%) in r²SCAN+rVV10, 0.18 (21%) in optB88-vdW and 0.27 (30%) in RPBE. These are too few for a pass.", "A lower arrangement may exist. A fragment that is no step's reactant has seldom had such a start.", "Of 161 random states and tops on covered faces, a search twice as long from another seed found one lower by over 0.1 eV for 29 (18%), by 1.12 eV at most, and only a higher one for 25. It found one for 1 of the 2 that had none.", "In 14 random cases with no spin in the narrower cells, VASP's r²SCAN+rVV10 gave the saddles' heights over their two ends within 0.008 eV of this program's on average (1.0% of their mean size), and 0.04 eV at worst."], "outcome": "The top is a saddle that was converged on DFT's forces, with a negative curvature along its mode. DFT relaxations from its two sides gave the structures before and after it. Those could stop at 0.05 eV/Å, so either may be a shelf and no true minimum.", "top_above_the_reactants_eV": {"covered": {"rev-vdW-DF2": 1.95, "r²SCAN+rVV10": 1.97, "optB88-vdW": 2.12, "RPBE": 3.39, "range": "1.44 eV, 61% of their mean size (0.17 eV without RPBE)"}, "clean": {"rev-vdW-DF2": 1.31, "r²SCAN+rVV10": 1.34, "optB88-vdW": 1.31, "RPBE": 1.33}}, "top_above_the_free_molecule_eV": {"covered": {"rev-vdW-DF2": 1.6, "r²SCAN+rVV10": 1.59, "optB88-vdW": 1.62, "RPBE": 3.59, "range": "2.00 eV, 95% of their mean size (0.03 eV without RPBE)", "signs": "agree"}, "clean": {"rev-vdW-DF2": -0.94, "r²SCAN+rVV10": -1.0, "optB88-vdW": -0.94, "RPBE": 0.41}}, "rates": {"about": "By transition-state theory, at kT/h over the highest in free energy of the top and the two sides, with no tunnelling, diffusion or count of equivalent paths. Where two fragments meet, a constant is per site, and is to be multiplied by both coverages. The adsorbate's atoms vibrate harmonically on a rigid slab, with imaginary modes and those under 50 cm⁻¹ raised to that, which understates the entropy of what is loosely bound. They leave out the layer's own vibrations and the entropy of its arrangements. The products apart have no energy here, so no rise to them is counted.", "°C": [200, 300, 400], "forward": {"rev-vdW-DF2_zero_point_change_to_the_top_eV": -0.18, "rev-vdW-DF2_prefactor_over_the_top_at_300_°C_per_s": "5.6e+11", "log10_rate_constant_per_s": {"rev-vdW-DF2": [-7.2, -3.9, -1.5], "r²SCAN+rVV10": [-7.3, -4.0, -1.6], "optB88-vdW": [-9.0, -5.4, -2.8], "RPBE": [-22.5, -16.5, -12.3], "range": [15.3, 12.6, 10.8], "range_without_RPBE": [1.8, 1.5, 1.3]}}, "from_the_gas": {"about": "Of an ideal gas that is trapped at every collision, and then either leaves or takes this step, on 15 sites a nm². It assumes a free way to where the path begins, which may be a ready hole in the layer, so the real chance may be orders of magnitude lower.", "collisions_per_site_and_s_at_10_Pa": [6200.0, 5600.0, 5200.0], "log10_chance_per_collision_if_the_way_in_is_free": {"rev-vdW-DF2": [-20.3, -17.4, -15.4], "r²SCAN+rVV10": [-20.2, -17.4, -15.3], "optB88-vdW": [-20.5, -17.6, -15.5], "RPBE": [-41.5, -34.9, -30.3], "range": [21.3, 17.5, 15.0], "range_without_RPBE": [0.3, 0.2, 0.2]}}}, "in_rev-vdW-DF2": {"apart": {"Ti(CH3)Cl3*": "it lies clear of the slab"}, "along_the_path": {"before": {"eV_against_the_top_on_the_structures_mesh": -1.78, "parting_C2–H5_Å": 1.1, "bonded": "it lies clear of the slab"}, "top": {"eV_against_the_top_on_the_structures_mesh": 0.0, "parting_C2–H5_Å": 1.57, "bonded": "C to 1 Ti; H to 1 Al and 1 Ti"}, "after": {"eV_against_the_top_on_the_structures_mesh": -1.15, "parting_C2–H5_Å": 2.65, "bonded": "C to 2 Al; H to 2 Al and 1 Ti"}}, "at_the_top": {"bonds_to_the_slab_Å": {"C2–Ti(s)": [2.52], "H5–Ti(s)": [1.88], "H5–Al(s)": [1.9]}, "own_bonds_Å": {"Ti1–C2": 2.02, "Ti1–H3": 2.05, "C2–H3": 1.13, "C2–H4": 1.11, "Ti1–Cl6": 2.21, "Ti1–Cl7": 2.22, "Ti1–Cl8": 2.21}, "bader_charge_e": "not given, as its basins were doubtful", "work_function_eV": {"the_layer_alone": 4.74, "with_it": 4.89}, "wavenumbers_cm-1": "906i 44 47 56 64 80 85 110 123 153 225 255 363 410 456 462 561 583 683 967 1219 1312 2650 2912", "to_the_nearest_spectators_Å": ["H4–H(l) 2.29", "H3–C(l) 2.39", "Cl8–H(l) 2.78"], "structure_Å": "Ti1 0.00 0.00 3.23; C2 0.56 0.07 1.29; H3 0.82 -0.98 1.62; H4 1.44 0.70 1.51; H5 -0.34 1.06 0.45; Cl6 1.78 0.42 4.48; Cl7 -1.66 1.43 3.59; Cl8 -0.67 -2.08 3.55; Ti(s) 0.34 0.45 -1.20; Al(s) -0.94 2.66 -0.37; H(l) 3.30 -0.53 2.03; C(l) 1.92 -3.06 1.24; H(l) -2.89 -3.06 2.18"}}, "notes": ["Ti(CH3)Cl3* is bound differently on the clean face (Ti to 4 Al and 1 Ti; C to 1 Al; Cl to 1 Al (×3)), so the two faces' values are of unlike states.", "In RPBE the reactant lies above the free molecule at this structure, so barriers and rates from that state mean little there."], "doubts": ["Some of these results are doubtful; see the notes after them."], "notes_on_the_results": {"doubts": ["In rev-vdW-DF2 1 of 7 starts of Ti(CH3)Cl3* didn't stay as they were. The lowest of those moved an atom of the surface by 1.8 Å, 0.36 eV above the given state.", "The layer itself may not last. In rev-vdW-DF2 a structure of it in which one of the slab's atoms left its site lay 0.38 eV lower, and was set aside."]}, "run_times": ["a search for a fragment's layers with the learned potential PET-MAD (172 atoms): 10,396 s on 16 vCPUs (AMD EPYC).", "anneals by molecular dynamics, and relaxations with a learned potential, and not DFT (124 atoms): 43 s on one shared H100.", "relaxations with a learned potential, and not DFT (124 atoms): 2 s on one shared H100.", "rev-vdW-DF2 relaxation of a slab in our DFT code, 5 runs (124 atoms): 133 to 323 s each on 16 vCPUs (AMD EPYC).", "rev-vdW-DF2 single point on a slab in our DFT code, with a search for lower electronic states, 4 runs (124 to 132 atoms): 44 to 334 s each on 16 vCPUs (AMD EPYC, Intel Xeon).", "a search for a fragment's poses with the learned potential PET-MAD (92 atoms): 869 s on 16 vCPUs (Intel Xeon).", "a search for a step's saddles with the learned potential PET-MAD, 3 runs (92 to 132 atoms): 1,824 to 3,464 s each on 16 vCPUs (AMD EPYC).", "a search for a fragment's poses among spectators with the learned potential PET-MAD (132 atoms): 746 s on 16 vCPUs (Intel Xeon).", "rev-vdW-DF2 search for a saddle and its ends in our DFT code, with the learned potential PET-MAD choosing the steps, 3 runs (132 atoms): 512 to 1,402 s each on 16 vCPUs (AMD EPYC, Intel Xeon).", "r²SCAN+rVV10 single point on a slab in our DFT code, with a search for lower electronic states, 2 runs (124 to 132 atoms): 123 to 228 s each on 16 vCPUs (AMD EPYC, Intel Xeon).", "optB88-vdW single point on a slab in our DFT code, with a search for lower electronic states, 2 runs (124 to 132 atoms): 47 to 75 s each on 16 vCPUs (AMD EPYC, Intel Xeon).", "RPBE single point on a slab in our DFT code, with a search for lower electronic states, 2 runs (124 to 132 atoms): 40 to 42 s each on 16 vCPUs (AMD EPYC).", "rev-vdW-DF2 force constants of an adsorbate by finite differences in our DFT code, 2 runs (132 atoms): 395 to 1,513 s each on 16 vCPUs (AMD EPYC, Intel Xeon)."]}